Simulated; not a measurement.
{"formula": "ZnSnGe2O6", "space_group": "C2/c", "property": "phonon spectrum", "method": {"name": "harmonic phonons by finite displacements in r²SCAN", "program": "The DFT code for the forces and phonopy 4.13 for the interpolation, with our own scripts for the force constants and sums", "known_error": "In our tests of r²SCAN on insulators without moments, the highest optical frequency at Γ, without any longitudinal shift, was typically 1.3% from the measured one (91 crystals) and the entropy at 298 K 1.2% (62), with nine in ten within about 6 and 4%, but one soft polar mode was 30% too low."}, "notes": ["The force constants are from frozen waves at 6 distinct wavevectors, on a superlattice that is at least 11 Å across.", "The LO–TO splitting is from Born charges and ε∞ found by perturbation theory with r²SCAN.", "The optical frequencies at Γ are without the shift of the longitudinal modes.", "The sums over the modes are given whether or not the crystal survives to each temperature, and leave out anharmonicity and thermal expansion.", "An instability between the calculated wavevectors could be missed, as could a weak one to a uniform strain.", "The Debye temperature is that of a Debye spectrum with the same mean frequency, and can lie far from the usual one, which rests on the sound waves.", "The dispersion's lines are in the reciprocal axes of the conventional cell, and run from Γ up to the wave that doubles the primitive cell. A point with * is interpolated, which is least sure for the lowest branches, and can make a real mode imaginary. At ζ = 0 the longitudinal modes have their shift for that direction.", "Wavevectors q are in the reciprocal axes of the conventional cell.", "The values leave out spin–orbit coupling.", "The remaining notes are on the crystal's structure and ground state.", "The gap in r²SCAN is typically 20 to 30% too narrow, by our tests."], "caution": "The crystal's structure or ground state is in some doubt; see the notes after the results.", "values": {"has_imaginary_modes": false, "highest_frequency_cm-1": 944, "optical_frequencies_at_gamma_cm-1": [28, 40, 62, 68, 78, 98, 101, 102, 110, 116, 124, 143, 145, 160, 163, 172, 183, 183, 200, 204, 210, 214, 232, 234, 246, 255, 256, 271, 295, 312, 327, 332, 337, 346, 362, 369, 376, 393, 396, 427, 447, 504, 511, 516, 517, 734, 734, 735, 737, 789, 829, 833, 837, 844, 846, 924, 932], "highest_longitudinal_frequency_at_gamma_cm-1": 944, "frequencies_at_zone_boundary_cm-1": {"q = (1/2, 1/2, 0)": [28, 41, 48, 56, 65, 65, 88, 93, 98, 99, 103, 105, 120, 121, 141, 146, 148, 162, 166, 169, 181, 187, 199, 218, 232, 235, 245, 247, 260, 265, 293, 299, 317, 317, 344, 344, 351, 359, 360, 378, 391, 399, 434, 442, 504, 506, 514, 523, 734, 734, 760, 774, 817, 823, 830, 843, 846, 855, 933, 936], "q = (1, 0, 0)": [34, 34, 61, 69, 71, 76, 77, 85, 88, 100, 105, 120, 121, 132, 142, 148, 151, 158, 173, 174, 175, 191, 196, 217, 218, 220, 236, 264, 273, 279, 292, 306, 311, 318, 323, 336, 355, 365, 372, 373, 391, 400, 428, 439, 505, 507, 511, 524, 734, 739, 783, 783, 809, 809, 819, 839, 844, 872, 926, 942], "q = (1/2, 1/2, 1/2)": [44, 49, 54, 62, 79, 85, 88, 101, 104, 112, 113, 120, 124, 142, 151, 158, 163, 165, 175, 180, 194, 200, 204, 209, 210, 225, 232, 237, 259, 264, 272, 281, 296, 299, 334, 340, 340, 353, 388, 393, 397, 404, 432, 453, 502, 506, 533, 553, 723, 736, 751, 757, 802, 805, 812, 816, 908, 913, 915, 920], "q = (1, 0, 1/2)": [47, 47, 62, 62, 78, 78, 88, 88, 110, 110, 116, 116, 143, 143, 150, 150, 165, 165, 181, 181, 188, 188, 211, 211, 226, 226, 232, 232, 264, 264, 279, 279, 296, 296, 333, 333, 358, 358, 380, 380, 404, 404, 437, 437, 501, 501, 542, 542, 738, 738, 758, 758, 807, 807, 808, 808, 911, 911, 915, 915], "q = (0, 0, 1/2)": [49, 49, 66, 66, 77, 77, 83, 83, 113, 113, 125, 125, 135, 135, 156, 156, 172, 172, 178, 178, 187, 187, 209, 209, 215, 215, 224, 224, 255, 255, 281, 281, 301, 301, 335, 335, 347, 347, 382, 382, 420, 420, 431, 431, 510, 510, 549, 549, 726, 726, 747, 747, 807, 807, 815, 815, 910, 910, 920, 920]}, "dispersion_cm-1": {"(ζ, 0, 0)": {"ζ = 0": [0, 0, 0, 28, 40, 62, 70, 78, 101, 102, 104, 110, 116, 124, 143, 145, 160, 172, 173, 183, 183, 200, 204, 210, 230, 234, 244, 255, 256, 271, 271, 295, 312, 330, 337, 346, 354, 362, 369, 379, 393, 396, 427, 447, 504, 511, 516, 517, 734, 735, 737, 789, 820, 833, 837, 841, 846, 855, 924, 932], "ζ = 1/2*": [36, 40, 46, 58, 66, 70, 80, 91, 96, 100, 104, 107, 117, 119, 129, 147, 156, 162, 167, 180, 180, 191, 198, 225, 228, 233, 239, 253, 269, 270, 274, 303, 312, 329, 332, 342, 354, 358, 369, 379, 392, 398, 426, 444, 504, 510, 512, 522, 734, 738, 755, 786, 814, 825, 828, 840, 844, 865, 925, 937], "ζ = 1": [34, 34, 61, 69, 71, 76, 77, 85, 88, 100, 105, 120, 121, 132, 142, 148, 151, 158, 173, 174, 175, 191, 196, 217, 218, 220, 236, 264, 273, 279, 292, 306, 311, 318, 323, 336, 355, 365, 372, 373, 391, 400, 428, 439, 505, 507, 511, 524, 734, 739, 783, 783, 809, 809, 819, 839, 844, 872, 926, 942]}, "(0, ζ, 0)": {"ζ = 0": [0, 0, 0, 28, 40, 62, 68, 78, 98, 101, 102, 114, 116, 124, 143, 145, 163, 167, 174, 183, 183, 204, 206, 210, 214, 231, 234, 246, 256, 257, 293, 295, 327, 332, 337, 338, 346, 362, 369, 376, 393, 396, 441, 447, 504, 511, 516, 518, 734, 734, 737, 789, 806, 829, 833, 842, 844, 846, 932, 944], "ζ = 1/2*": [23, 33, 48, 50, 60, 65, 70, 84, 86, 100, 108, 113, 119, 132, 142, 143, 155, 163, 176, 180, 186, 188, 202, 214, 215, 227, 246, 247, 257, 270, 288, 304, 321, 324, 329, 342, 350, 360, 372, 373, 391, 400, 439, 440, 504, 506, 514, 524, 733, 739, 753, 787, 808, 823, 823, 843, 844, 859, 929, 942], "ζ = 1": [34, 34, 61, 69, 71, 76, 77, 85, 88, 100, 105, 120, 121, 132, 142, 148, 151, 158, 173, 174, 175, 191, 196, 217, 218, 220, 236, 264, 273, 279, 292, 306, 311, 318, 323, 336, 355, 365, 372, 373, 391, 400, 428, 439, 505, 507, 511, 524, 734, 739, 783, 783, 809, 809, 819, 839, 844, 872, 926, 942]}, "(0, 0, ζ)": {"ζ = 0": [0, 0, 0, 28, 40, 62, 68, 78, 101, 102, 105, 110, 118, 124, 143, 145, 160, 164, 172, 183, 183, 200, 204, 210, 217, 232, 234, 251, 255, 256, 271, 295, 312, 327, 337, 346, 362, 365, 369, 393, 396, 411, 427, 447, 511, 516, 517, 561, 734, 735, 737, 738, 789, 833, 834, 837, 846, 904, 924, 932], "ζ = 1/4*": [26, 43, 53, 58, 72, 75, 79, 97, 99, 107, 113, 113, 132, 135, 142, 150, 154, 160, 169, 183, 185, 190, 199, 211, 214, 224, 228, 255, 256, 270, 272, 282, 302, 314, 333, 347, 356, 360, 370, 390, 393, 410, 433, 452, 507, 514, 531, 558, 729, 729, 741, 746, 794, 812, 827, 830, 876, 910, 923, 928], "ζ = 1/2": [49, 49, 66, 66, 77, 77, 83, 83, 113, 113, 125, 125, 135, 135, 156, 156, 172, 172, 178, 178, 187, 187, 209, 209, 215, 215, 224, 224, 255, 255, 281, 281, 301, 301, 335, 335, 347, 347, 382, 382, 420, 420, 431, 431, 510, 510, 549, 549, 726, 726, 747, 747, 807, 807, 815, 815, 910, 910, 920, 920]}}, "density_of_states": {"bin_width_cm-1": 50, "percent_of_modes": [4, 11, 11, 12, 9, 8, 7, 7, 5, 0, 6, 0, 0, 0, 4, 4, 6, 2, 4]}, "mean_frequency_cm-1": 356, "mean_frequency_by_element_cm-1": {"Zn": 178, "Sn": 128, "Ge": 298, "O": 443}, "debye_temperature_of_the_mean_frequency_K": 683, "widest_gap_cm-1": 156, "branch_groups": [{"branches": 44, "range_cm-1": [0, 460], "kinetic_energy_percent": {"O": 50, "Ge": 24, "Sn": 14, "Zn": 13}}, {"branches": 4, "range_cm-1": [498, 566], "kinetic_energy_percent": {"O": 85}}, {"branches": 12, "range_cm-1": [722, 944], "kinetic_energy_percent": {"O": 90}}], "zero_point_energy_meV_per_atom": 66.2, "vibrational_free_energy_meV_per_atom": {"50 K": 66, "100 K": 63, "200 K": 51, "298 K": 31, "600 K": -66, "1000 K": -250}, "vibrational_entropy_J_per_K_mol_atoms": {"50 K": 2.6, "100 K": 7.3, "200 K": 16.1, "298 K": 23.1, "600 K": 37.9, "1000 K": 49.9}, "isochoric_heat_capacity_J_per_K_mol_atoms": {"50 K": 4.5, "100 K": 9.6, "200 K": 15.7, "298 K": 19.0, "600 K": 22.9, "1000 K": 24.1}, "isochoric_specific_heat_at_298_K_J_per_g_K": 0.447, "mean_on_site_force_constant_N_per_m": {"Zn": 184, "Sn": 169, "Ge": 562, "O": 258}, "rms_displacement_along_one_axis_at_298_K_Å": {"Zn": 0.122, "Sn": 0.107, "Ge": 0.088, "O": 0.129}, "rms_displacement_along_one_axis_at_0_K_Å": {"Zn": 0.048, "Sn": 0.04, "Ge": 0.037, "O": 0.065}, "rms_displacement_by_axis_at_298_K_Å": {"Zn": {"a": 0.117, "b": 0.155, "c": 0.083}, "Sn": {"a": 0.119, "b": 0.101, "c": 0.102}, "Ge": {"a": 0.089, "b": 0.099, "c": 0.078}, "O": {"a": 0.145, "b": 0.141, "c": 0.101}}}, "structure": {"cell": {"a": 10.975, "b": 10.088, "c": 5.618, "beta": 109.67}, "sites": [["Zn", "4e", 0, 0.2184, 0.25], ["Sn", "4e", 0, 0.6465, 0.25], ["Ge", "8f", 0.2248, 0.0963, 0.7035], ["O", "8f", 0.0856, 0.1956, 0.61], ["O", "8f", 0.1366, 0.3129, 0.1521], ["O", "8f", 0.211, 0.0338, 0.4006]], "relaxed_in": "r²SCAN", "starting_structure": "a calculated one from the Alexandria database"}, "ground_state": {"method": "r²SCAN", "program": "dft", "energy_above_hull_meV_per_atom": 106, "magnetic_order": "none"}, "notes_on_the_results": {"notes": ["The zone's boundary is listed only where a wave doubles the cell. The softest mode there has 34% of its kinetic energy on Ge, 29% on Sn and 28% on O. O moves furthest.", "The remaining notes are on the crystal's structure and ground state.", "Learned potentials relaxed some other structures of this formula and put them higher, and DFT didn't calculate them, so one may still be lower."]}, "run_times": {"this_property": ["r²SCAN single point, 139 runs: from 7 s (20 atoms, 64 k-points) to 70 s (40 atoms, 32 k-points) on 16 vCPUs, summing to 64 min.", "r²SCAN DFPT permittivity and Born charges with their ground state (20 atoms, 60 k-points, further k-points of its own for the field's response): 79 s on 16 vCPUs (Intel Xeon).", "phonopy, phonon spectrum and thermal properties from given force constants (20 atoms): 7 s on 4 vCPUs (AMD EPYC).", "phonopy, phonon density of states from given force constants (20 atoms): 4 s on 4 vCPUs (AMD EPYC).", "phonopy, phonon dispersion from given force constants (20 atoms): 2 s on 4 vCPUs (AMD EPYC).", "Together these used 17 vCPU-hours."]}}